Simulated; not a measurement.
{"formula": "Sr2Pt3AgAs4", "space_group": "P-4m2", "property": "relaxed structure and formation energy", "method": {"name": "r²SCAN", "program": "our DFT code", "known_error": "On compounds other than oxides and halides in our tests, it missed measured formation enthalpies by 0.06 eV per atom and volumes by 1.6% on average. Its competing phases and elements may have used any of our builds. Put on one zero, their energies agreed within 0.13 meV per atom in nine of ten, but about one magnetic run in fifty ended in another state."}, "notes": ["A learned potential took the relaxation's first steps, and DFT finished it. No distortion of lower symmetry was looked for, except any that an order of spins or orbitals brings, so the crystal may be unstable against one.", "The values with spin–orbit coupling rest on a further run, with no atom moved. All the others leave it out. In our tests on six compounds, our DFT code and VASP differed by 0.01 eV per atom on average in the coupling's effect on the formation energy.", "The hull is built from a list of measured and predicted phases of these elements, in the same method. Most of those were relaxed by a learned potential and then loosely by DFT, which in a few left the potential's cell as it was.", "In our tests the cohesive energies of 22 transition metals missed by 0.4 eV per atom on average, and a compound carries its elements' errors in proportion.", "The states at the Fermi level are averaged over about 0.1 eV.", "A label such as Pt1 counts that element's sites, in the structure's order.", "The formation energy is relative to fcc Sr (ferromagnetic in r²SCAN, unlike the real metal; the moments lower that metal by about 8 meV per Sr atom), fcc Pt, fcc Ag and black As (not its usual form).", "Our list of phases has no other structure of this formula, so none was compared."], "values": {"formation_energy_eV_per_atom": -0.793, "energy_above_hull_meV_per_atom": 89, "cohesive_energy_eV_per_atom": 4.29, "band_gap_eV": 0.0, "states_at_fermi_level_per_eV_per_atom": 0.27, "unenhanced_sommerfeld_coefficient_mJ_per_K2_per_mol_of_atoms": 0.65, "density_g_per_cm3": 9.49, "volume_Å3_per_atom": 20.44, "magnetic_order": "none", "formation_energy_with_spin_orbit_eV_per_atom": -0.778, "band_gap_with_spin_orbit_eV": 0.0, "states_at_fermi_level_with_spin_orbit_per_eV_per_atom": 0.29, "dimensions_of_bonding": 3, "is_polar": false, "nearest_neighbours_Å": {"Pt–As": 2.49, "Ag–As": 2.66, "Sr–As": 3.36}, "neighbours": {"Sr": "8 As (4 at 3.36 and 4 at 3.38 Å), 6 Pt (2 at 3.41 and 4 at 3.45 Å) and 2 Ag at 3.41 Å [1 more As at 4.01 Å]", "Pt1": "4 As at 2.66 Å, 4 Ag at 3.17 Å and 4 Sr at 3.41 Å [PtAs₄ tetrahedron, angles 107 to 115°]", "Pt2": "5 As (1 at 2.49 and 4 at 2.53 Å) [distorted PtAs₅ square pyramid]", "Ag": "4 As at 2.66 Å, 4 Pt at 3.17 Å and 4 Sr at 3.41 Å [AgAs₄ tetrahedron, angles 107 to 115°]", "As1 and As2": "4 Pt at 2.53 Å and 4 Sr at 3.38 Å", "As3": "3 Pt (1 at 2.49 and 2 at 2.66 Å), 2 Ag at 2.66 Å and 4 Sr at 3.36 Å"}, "shortest_distances_of_other_pairs_Å": {"Pt–Pt": 3.93}, "lowest_mixture_of_other_formulas": [{"formula": "SrPt4As6", "space_group": "C2/c", "share_of_atoms": 0.44, "formation_energy_eV_per_atom": -0.769, "structure_is_from": "the Materials Project"}, {"formula": "SrPtAs", "space_group": "I4_1md", "share_of_atoms": 0.42, "formation_energy_eV_per_atom": -1.164, "structure_is_from": "Alexandria"}, {"formula": "Ag", "share_of_atoms": 0.08}, {"formula": "SrAgAs", "space_group": "P6_3/mmc", "share_of_atoms": 0.06, "formation_energy_eV_per_atom": -0.923, "structure_is_from": "the Materials Project"}], "energy_above_that_mixture_meV_per_atom": 89}, "structure": {"cell": {"a": 4.477, "c": 10.197}, "sites": [["Sr", "2g", 0, 0.5, 0.2518], ["Pt", "1a", 0, 0, 0], ["Pt", "2g", 0, 0.5, 0.6146], ["Ag", "1b", 0.5, 0.5, 0], ["As", "1c", 0.5, 0.5, 0.5], ["As", "1d", 0, 0, 0.5], ["As", "2g", 0, 0.5, 0.8589]], "relaxed_in": "r²SCAN", "before_relaxation": {"source": "a calculated one from the Alexandria database", "space_group": "P-4m2", "cell": {"a": 4.503, "c": 10.327}, "sites": [["Sr", "2g", 0, 0.5, 0.2509], ["Pt", "1a", 0, 0, 0], ["Pt", "2g", 0, 0.5, 0.6168], ["Ag", "1b", 0.5, 0.5, 0], ["As", "1c", 0.5, 0.5, 0.5], ["As", "1d", 0, 0, 0.5], ["As", "2g", 0, 0.5, 0.8588]]}}, "notes_on_the_results": {"notes": ["Through its 8 As, Sr shares faces with 4 Sr and 5 Pt, edges with 4 Sr, 2 Pt and 2 Ag, and corners with 4 Sr, 8 Pt and 4 Ag. Through its 4 As, Pt1 shares edges with 4 Sr and 4 Ag, and corners with 8 Sr and 8 Pt (Pt–As–Pt 115 to 123°). Through its 5 As, Pt2 shares faces with 5 Sr, edges with 4 Pt, and corners with 4 Sr, 6 Pt (Pt–As–Pt 123 to 125°) and 2 Ag. Through its 4 As, Ag shares edges with 4 Sr and 4 Pt, and corners with 8 Sr, 4 Pt and 4 Ag (Ag–As–Ag 115°).", "No lower state came from starting with parallel or opposed spins."]}, "run_times": {"relaxation_and_ground_state": ["The learned potential PET-MAD, first guess at the structure, which DFT may not use (10 atoms): 9 s on 4 vCPUs (AMD EPYC).", "Our DFT code, r²SCAN single point, 9 runs (10 atoms): from 13 s (200 k-points, light settings) to 33 s (432 k-points) on 4 vCPUs (AMD EPYC), summing to 3.0 min.", "Our DFT code, r²SCAN single point, 3 runs (20 atoms, spin-polarised, light settings): from 19 s (100 k-points) to 28 s (128 k-points) on 16 vCPUs (AMD EPYC), summing to 66 s.", "Our DFT code, r²SCAN relaxation, 2 runs (10 atoms): 10 s (196 k-points, 4 steps) and 16 s (432 k-points, 3 steps) on 16 vCPUs (AMD EPYC).", "Our DFT code, r²SCAN single point with band energies (10 atoms, 256 k-points, bands at 115 k-points): 15 s on 16 vCPUs (AMD EPYC).", "Our DFT code, r²SCAN single point with density of states (10 atoms, 147 k-points, 1,176-point k-mesh for the density of states): 19 s on 16 vCPUs (AMD EPYC).", "Our DFT code, r²SCAN+SOC single point with density of states (10 atoms, 147 k-points, 1,176-point k-mesh for the density of states): 45 s on 16 vCPUs (AMD EPYC).", "Together these used 58 vCPU-minutes."]}}